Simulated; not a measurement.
{"formula": "Cs3Mg2Br7", "space_group": "I4/mmm", "property": "effective masses", "method": {"name": "r²SCAN+rVV10 without spin–orbit coupling or phonons, as the bare bands' conductivity masses, averaged over each edge's carriers at 300 K", "program": "The DFT code and BoltzTraP2 26.3.1", "known_error": "We have no test on bands as narrow as its holes', whose masses depend strongly on the functional, and whose real carriers often hop as small polarons, while in our tests the electrons' masses of 12 semiconductors were 8% off HSE06's."}, "notes": ["A carrier's mass is the harmonic mean over directions.", "The distance to the next band is the least at one k-point, among the states within 0.1 eV of the edge.", "Coordinates of k are in the reciprocal axes of the conventional cell.", "The remaining notes are on the crystal's structure and ground state.", "The gap of a halide in r²SCAN+rVV10 is typically 25 to 35% too narrow, by our tests."], "values": {"electron_mass_mₑ": 0.44, "electron_masses_by_direction_mₑ": {"in the ab plane": 0.34, "along c": 0.93}, "electron_density_of_states_mass_mₑ": 0.45, "effective_density_of_conduction_states_at_300_K_per_cm3": 7.5e+18, "conduction_bottom_at": "Γ", "distance_to_the_next_conduction_band_eV": 0.88, "hole_mass_mₑ": 4.5, "hole_masses_by_direction_mₑ": {"in the ab plane": 3.2, "along c": 33}, "hole_density_of_states_mass_mₑ": 11, "effective_density_of_valence_states_at_300_K_per_cm3": 9.5e+20, "valence_top_at": "zone-boundary point k = (0.5, 0.5, 0)", "distance_to_the_next_valence_band_eV": 0.0}, "structure": {"cell": {"a": 5.35, "c": 28.188}, "sites": [["Cs", "2a", 0, 0, 0], ["Cs", "4e", 0, 0, 0.1824], ["Mg", "4e", 0, 0, 0.4035], ["Br", "2b", 0, 0, 0.5], ["Br", "4e", 0, 0, 0.3099], ["Br", "8g", 0, 0.5, 0.0934]], "relaxed_in": "r²SCAN+rVV10", "starting_structure": "a calculated one from the Alexandria database"}, "ground_state": {"method": "r²SCAN+rVV10", "program": "dft", "energy_above_hull_meV_per_atom": 19, "magnetic_order": "none"}, "run_times": {"this_property": ["r²SCAN+rVV10 single point with band energies, 2 runs (12 atoms, 25 k-points): 7 s (bands at 1 k-point) and 9 s (bands at 21 k-points) on 4 vCPUs (Intel Xeon).", "r²SCAN+rVV10 single point with band energies, 5 runs (12 atoms, 25 k-points): from 6 s (bands at 175 k-points) to 24 s (bands at 320 k-points) on 16 vCPUs, summing to 54 s.", "BoltzTraP2, band interpolation and Boltzmann transport (12 atoms, 7 bands, 352 irreducible k-points): 6 s on 4 vCPUs (Intel Xeon).", "Together these used 16 vCPU-minutes."]}}